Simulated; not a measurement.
{"formula": "NaAgNpSe3", "space_group": "Cmcm", "property": "band gap", "method": {"name": "HSE06, without phonons or spin–orbit coupling", "program": "dft", "known_error": "We have no test on such magnets, and in our tests on four magnetic dioxides of actinides HSE06 missed the measured gap by 0.3 eV on average."}, "notes": ["Whether the gap is direct is judged in the zone of the magnetic cell, which is twice as large as the crystal's primitive cell and folds its bands.", "Spin–orbit coupling, which is left out, splits a partly filled f shell, and may change this gap markedly.", "The remaining notes are on the crystal's structure and ground state.", "A partly filled 5f shell has several states in r²SCAN, and a calculation can end in one that is up to 0.1 eV per atom above the lowest, with another gap and another ranking of the magnetic orders.", "The ground state's moments on neptunium are the spins alone, without the orbital moments that spin–orbit coupling brings. The real moments on neptunium, and their order, may be quite different, or they may vanish.", "r²SCAN puts the filled 5f levels of neptunium too high and the empty ones too low, so the real gap may be much wider than r²SCAN's.", "r²SCAN+rVV10 can choose the wrong magnetic order, or give one to a crystal that really has none."], "values": {"band_gap_eV": 1.72, "gap_type": "indirect", "least_direct_gap_eV": 1.88, "band_gap_with_spin_orbit_eV": null}, "structure": {"cell": {"a": 4.151, "b": 13.431, "c": 10.751}, "sites": [["Na", "4c", 0, 0.2484, 0.25], ["Ag", "4c", 0, 0.5347, 0.25], ["Np", "4a", 0, 0, 0], ["Se", "4c", 0, 0.9146, 0.25], ["Se", "8f", 0, 0.3603, 0.5507]], "relaxed_in": "r²SCAN+rVV10", "starting_structure": "a calculated one from the Open Quantum Materials Database"}, "ground_state": {"method": "r²SCAN+rVV10", "program": "dft", "energy_above_hull_meV_per_atom": 18, "band_gap_eV": 0.91, "band_gap_with_spin_orbit_eV": 0.82, "magnetic_order": "antiferromagnetic"}, "notes_on_the_results": {"notes": ["HSE06 with spin–orbit coupling isn't set up here for magnets. The change that the coupling makes in r²SCAN+rVV10 would leave a gap of 1.62 eV, but what it does to this partly filled shell there needn't hold in HSE06."]}, "run_times": {"this_property": ["HSE06 single point with band energies, 2 runs (24 atoms, 12 k-points, bands at 9 k-points, spin-polarised): 15 to 42 min each on 32 vCPUs (Intel Xeon).", "PBEsol+U single point, 2 runs (24 atoms, 4 k-points, spin-polarised): 32 s to 9.0 min each on 4 vCPUs (Intel Xeon).", "PBEsol+U search for the lowest filling of the orbitals (24 atoms, 4 k-points, spin-polarised, light settings): 7.4 min on 4 vCPUs (Intel Xeon).", "HSE06 single point with band energies, with its SCF unconverged (24 atoms, 12 k-points, bands at 9 k-points, spin-polarised): 5.2 min on 32 vCPUs (Intel Xeon).", "Together these used 35 vCPU-hours."]}}